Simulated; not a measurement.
{"formula": "Na4B2O5", "space_group": "C2/c", "property": "band gap under pressure", "method": {"name": "r²SCAN, from cells of slightly less and more volume with the shape and atoms relaxed, at 0 K", "program": "dft", "known_error": "In our tests of r²SCAN on nine mostly stiff crystals without moments, the gap's dE/d ln V was on average 1.0 eV from the measured one and its dE/dP 7 meV per GPa, though a soft crystal's error per GPa can be many times that."}, "notes": ["The remaining notes are on the crystal's structure and ground state.", "The gap in r²SCAN is typically 20 to 30% too narrow, by our tests."], "values": {"gap_slope_with_pressure_meV_per_GPa": 109, "gap_slope_with_log_volume_eV": -5.68, "least_direct_gap_slope_with_log_volume_eV": -5.79, "hydrostatic_bulk_modulus_GPa": 52.2}, "structure": {"cell": {"a": 10.605, "b": 7.965, "c": 6.213, "beta": 110.46}, "sites": [["Na", "8f", 0.133, 0.0368, 0.4226], ["Na", "8f", 0.1417, 0.3267, 0.7734], ["B", "8f", 0.0914, 0.3377, 0.1669], ["O", "4e", 0, 0.4279, 0.25], ["O", "8f", 0.0452, 0.197, 0.0397], ["O", "8f", 0.2167, 0.4021, 0.2152]], "relaxed_in": "r²SCAN", "starting_structure": "a measured one from the Crystallography Open Database"}, "ground_state": {"method": "r²SCAN", "program": "dft", "energy_above_hull_meV_per_atom": 0, "band_gap_eV": 4.55, "magnetic_order": "none"}, "notes_on_the_results": {"notes": ["With 2% less and more volume (steps of 0.02 in ln V), and the shape and atoms relaxed, the pressure changes by +1.11 and −0.98 GPa, which is a bulk modulus of 52.2 GPa. Each 1% of volume changes a by 0.06%, b by 0.20% and c by 0.66%, and the angles too.", "The r²SCAN gap changes by +115 meV when squeezed and by −112 meV when stretched, so dE/d ln V is −5.68 eV and dE/dP is 108.7 meV per GPa.", "The least direct gap changes by +117 meV when squeezed and by −114 meV when stretched, so its dE/d ln V is −5.79 eV and its dE/dP is 110.8 meV per GPa."]}, "run_times": {"this_property": ["r²SCAN relaxation in a fixed cell, 7 runs (22 atoms, 175 k-points): from 15 s (4 steps) to 29 s (5 steps) on 16 vCPUs (AMD EPYC), summing to 2.4 min.", "r²SCAN single point with band energies, 3 runs (22 atoms, 36 k-points): from 11 s to 12 s (both of those: bands at 60 k-points) on 16 vCPUs (AMD EPYC), summing to 35 s.", "Together these used 48 vCPU-minutes."]}}